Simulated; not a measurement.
{"formula": "Mg8IrAg2", "space_group": "C2/m", "property": "optical response and colour of a metal", "method": {"name": "r²SCAN", "program": "dft", "known_error": "In our tests on 21 metals, its reflectance near 633 nm missed the measured one by 4 percentage points in the median, but by 19 to 28 in copper, TiN and AuAl₂, and in an earlier test by 38 in VN."}, "notes": ["The spectrum is that of independent particles, without local fields or spin–orbit coupling. The free electrons' damping isn't calculated, but taken as 0.1 eV. The transitions between bands are smeared by 0.1 eV, and their lifetimes, which would smooth peaks and dips, are left out.", "A reflectance is a flat surface's at normal incidence, and the colour is that of its mirror reflection in daylight. They and ε are means over polarisations. The film is free-standing and has that mean ε, and the sunlight is AM1.5G. The sphere is far smaller than the wavelength, and a value for a range is a mean over photon energy. The dip is the lowest clear local minimum from 390 to 750 nm, and its place is only rough.", "The lowest plasmon is taken as the first energy at which ε₁ rises through zero with an ε₂ under 2, or under 5 if that zero is sharp. The strongest peak of energy loss can lie far higher. Over 8 eV ε₁ often grazes zero, so the plasmon can be many eV wide, and another zero could have counted. Its energy hasn't been tested against measurement."], "values": {"unscreened_plasma_energy_of_free_electrons_eV": 5.45, "least_unscreened_plasma_energy_over_polarisations_eV": 4.54, "polarisation_of_plasmon_and_onset": "in the direction in which the crystal conducts best", "lowest_plasmon_eV": 11.06, "interband_onset_eV": null, "reflectance_percent": {"450 nm": 67, "550 nm": 67, "633 nm": 62, "650 nm": 64}, "permittivity_at_633_nm": {"ε1": -8.5, "ε2": 16}, "dip_in_reflectance": {"wavelength_nm": 620, "reflectance_percent": 62}, "interband_ε2": {"0.5 eV": 98, "0.75 eV": 65, "1 eV": 40, "1.25 eV": 26, "1.5 eV": 18, "2 eV": 16, "3 eV": 8.9, "5 eV": 2.8}, "plasmonic_quality_−ε1/ε2_at_633_nm": 0.55, "colour_CIELAB": {"L*": 85, "a*": -3, "b*": -1, "C*": 4}, "sunlight_absorbed_by_an_opaque_piece_percent": 26, "daylight_through_a_10_nm_film_percent": 24, "width_of_hyperbolic_range_eV": 0.0, "absorption_of_a_small_sphere_in_water_um2_per_um3": {"400 to 700 nm": 17, "700 to 1350 nm": 3.5}, "mean_interband_ε2_from_800_to_2500_nm": 46}, "structure": {"cell": {"a": 14.997, "b": 4.61, "c": 6.665, "beta": 112.85}, "sites": [["Mg", "4i", 0.1094, 0, 0.4232], ["Mg", "4i", 0.1599, 0, 0.9191], ["Mg", "4i", 0.3252, 0, 0.772], ["Mg", "4i", 0.4795, 0, 0.2184], ["Ir", "2a", 0, 0, 0], ["Ag", "4i", 0.3133, 0, 0.3307]], "relaxed_in": "r²SCAN", "starting_structure": "a calculated one from the Alexandria database"}, "ground_state": {"method": "r²SCAN", "program": "dft", "energy_above_hull_meV_per_atom": 44, "magnetic_order": "none"}, "notes_on_the_results": {"notes": ["The free electrons' plasma energy is 5.45 eV (6.0 at 9° from c, 5.6 along b and 4.5 nearly perpendicular to the bc plane). The plasmon is given for light polarised in the direction in which the crystal conducts best. With the transitions between bands, the lowest plasmon lies at 11.06 eV, where that polarisation's ε₁ rises through zero and ε₂, with the free electrons' part, is 0.86.", "Up to 8 eV, the mean ε₂ of the transitions between bands has a local peak of 18 at 2.2 eV. For light polarised in the direction in which the crystal conducts best, the ε₂ of the transitions between bands is already over 1 at 0.3 eV, the lowest energy that is looked at, so no onset is given. A clear window, in which it stays under 1 just above the plasmon, is looked for only where the plasmon lies under 5 eV.", "At 633 nm, by axis, ε is −15 + 16i at 17° from a, −7.0 + 14i along b and −3.4 + 16i at 40° from c. Depending on the polarisation, the reflectance runs from 57 to 70%, a contrast of 13 points.", "The absorption of a small sphere of it in water has no strong, clear peak between 0.5 and 5 eV, but rises to 188 μm² per μm³ by 5 eV. The sphere's plasmon needs ε₁ near −3.5 and a small ε₂."]}, "run_times": {"this_property": ["r²SCAN single point with independent-particle optics (11 atoms, 320 k-points, 80-point k-mesh for the optics, 137 bands, k·p interpolation between the k-points): 40 s on 16 vCPUs (Intel Xeon)."]}}